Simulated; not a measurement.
{"formula": "SnTcF6", "space_group": "R-3", "property": "electric field gradients and quadrupole couplings", "method": {"name": "r²SCAN", "program": "dft", "known_error": "In our tests on 74 crystals, none a known magnet or with a U, 83 quadrupole couplings lay typically 10% from the measured ones, but small ones can be far off, and in four salts with nearly degenerate d orbitals Fe's Mössbauer splittings were mostly 1.6 to 3 times too large."}, "notes": ["The gradients are for atoms at rest. Vzz is the tensor's principal value of largest size. A coupling is the size of eQVzz/h, for the isotope's tabulated quadrupole moment Q (Stone, IAEA, INDC(NDS)-0833, 2021).", "Spin–orbit coupling is left out, which can move the gradients at and beside Sn. In our tests it moved some heavy elements' by next to nothing, and Bi's in Bi₂Se₃ by over half.", "The gradients are those of the magnetic state, whose order, uneven filling of the orbitals or slight distortion can give a site a gradient or an asymmetry that the structure's symmetry forbids. Where it makes a site's atoms differ, the largest is given. An NQR line leaves out the hyperfine field of that order, which would split it.", "The remaining notes are on the crystal's structure and ground state.", "r²SCAN can choose the wrong magnetic order, or give one to a crystal that really has none."], "caution": "The crystal's structure or ground state is in some doubt; see the notes after the results.", "structure": {"cell": {"a": 5.382, "c": 15.474}, "sites": [["Sn", "3a", 0, 0, 0], ["Tc", "3b", 0, 0, 0.5], ["F", "18f", 0.0002, 0.2928, 0.4262]], "relaxed_in": "r²SCAN", "starting_structure": "a guess, made by putting other elements into another crystal's structure, and relaxing or resizing it with learned potentials"}, "values": {"sites": {"Sn": {"Vzz_1e21_V_per_m2": -1.92, "asymmetry": 0.0}, "Tc": {"Vzz_1e21_V_per_m2": -0.87, "asymmetry": 0.0, "Vzz_axis": "along c", "isotope": "99Tc", "quadrupole_coupling_size_MHz": 2.7, "highest_NQR_line_MHz": 0.451}, "F": {"Vzz_1e21_V_per_m2": 11.7, "asymmetry": 0.19}}}, "ground_state": {"method": "r²SCAN", "program": "dft", "energy_above_hull_meV_per_atom": 1, "magnetic_order": "antiferromagnetic"}, "notes_on_the_results": {"notes": ["By Löwdin's projections, Tc's d orbitals hold 4.77 electrons, and dxy + dx²−y² − (dxz + dyz)/2 − dz² is +0.02, with z along the axis of Vzz. These counts move charge from anions to cations, so they compare only between sites with like neighbours, and to about 0.03 electron. A positive imbalance makes Vzz more positive, but uneven p orbitals, which aren't counted, often outweigh it.", "The remaining notes are on the crystal's structure and ground state.", "Without a U, the gap in r²SCAN of a compound with moments on an open d shell can be several times too narrow."]}, "run_times": {"this_property": ["r²SCAN single point with electric field gradients (16 atoms, 196 k-points, spin-polarised): 19 s on 16 vCPUs (Intel Xeon).", "r²SCAN single point (16 atoms, 196 k-points, spin-polarised): 13 s on 16 vCPUs (Intel Xeon).", "Together these used 8.5 vCPU-minutes."]}}